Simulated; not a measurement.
{"series": "Exchange of hydroxide, oxide or water for C₂H₂O₄, to give Mo(VI) with 3 × oxalate, at a net charge of q", "what_changes": "the net charge q, by protons", "about": "These values are gathered from the members' own records, and the series may have further members that aren't given here. A pair of members is compared in the methods that have both. The methods disagree on it if two put it in opposite orders, each by more than any stated margin, and it's otherwise too close to tell if one is within that margin. Signs are counted likewise. A percentage is null where the mean size is within the margin. Agreement between methods doesn't show that they're right.", "quantities": [{"quantity": "log₁₀ K of exchange, with 12 outer waters", "methods_and_checks": ["Single points in def2-TZVPD and SMD water, with any CCSD(T) in a local approximation (DLPNO) and near its basis limit, on B3LYP-D4's structures and vibrations of the lowest forms that a learned potential proposed, at 25 °C. Any CCSD(T) has ωB97M-V's outer waters. All methods share their arrangements, which scatter by about 6 kJ/mol a solute, so small differences between members may be chance. We found too few measured constants of this sort to check it. As a rough guide, this is the check of our binding constants. Against 553 binding constants that were measured, or follow from measured constants, ωB97M-V's values with 12 outer waters were 2.5 powers of ten off on average (50% of their mean size), with a mean error of +1.8."], "members": [{"member": "q = 0", "note": "[MoO₂(C₂HO₄)₂(H₂O)] + C₂H₂O₄ ⇌ [MoO₂(C₂HO₄)₂(C₂H₂O₄)] + H₂O.", "ωB97M-V": -6.5, "PBE0-D3(BJ)": -6.7, "r²SCAN-D4": -7.2}, {"member": "q = −1", "note": "[MoO₂(C₂H₂O₄)(C₂O₄)(OH)]⁻ + C₂H₂O₄ ⇌ [MoO₂(C₂HO₄)(C₂H₂O₄)(C₂O₄)]⁻ + H₂O.", "ωB97M-V": -2.6, "PBE0-D3(BJ)": -3.7, "r²SCAN-D4": -3.4}, {"member": "q = −2", "note": "[MoO₂(C₂O₄)₂]²⁻ + C₂H₂O₄ ⇌ [MoO₂(C₂HO₄)₂(C₂O₄)]²⁻.", "ωB97M-V": -5.6, "PBE0-D3(BJ)": -5.1, "r²SCAN-D4": -6.0}], "agreement": {"margin": 0.5, "all methods": {"on_each_member's_sign": {"agree": 3, "disagree": 0}, "on_each_pair's_order": {"agree": 3, "disagree": 0}}, "PBE0-D3(BJ) against ωB97M-V": {"on_each_member's_sign": {"agree": 3, "disagree": 0}, "on_each_pair's_order": {"agree": 3, "disagree": 0}, "mean_difference": -0.267, "mean_absolute_difference_as_percent_of_the_mean_size": 12.2, "mean_absolute_difference_in_changes_between_members_as_percent_of_their_mean_size": 41.0}, "r²SCAN-D4 against ωB97M-V": {"on_each_member's_sign": {"agree": 3, "disagree": 0}, "on_each_pair's_order": {"agree": 3, "disagree": 0}, "mean_difference": -0.633, "mean_absolute_difference_as_percent_of_the_mean_size": 12.9, "mean_absolute_difference_in_changes_between_members_as_percent_of_their_mean_size": 10.3}}}, {"quantity": "log₁₀ K of exchange, with no outer waters", "methods_and_checks": ["Single points in def2-TZVPD and SMD water, with any CCSD(T) in a local approximation (DLPNO) and near its basis limit, on B3LYP-D4's structures and vibrations of the lowest forms that a learned potential proposed, at 25 °C. Each species' form was chosen by ωB97M-V, allowing for outer waters, and so needn't be its lowest without them, or in another method. We found too few measured constants of this sort to check it. As a rough guide, this is the check of our binding constants. Against 553 binding constants that were measured, or follow from measured constants, ωB97M-V's values with no outer waters were 9.3 powers of ten off on average (185% of their mean size), with a mean error of +9.3."], "members": [{"member": "q = 0", "note": "[MoO₂(C₂HO₄)₂(H₂O)] + C₂H₂O₄ ⇌ [MoO₂(C₂HO₄)₂(C₂H₂O₄)] + H₂O.", "ωB97M-V": -3.6, "PBE0-D3(BJ)": -3.9, "r²SCAN-D4": -4.0, "LC-ωPBE-D3(BJ)": -3.8}, {"member": "q = −1", "note": "[MoO₂(C₂H₂O₄)(C₂O₄)(OH)]⁻ + C₂H₂O₄ ⇌ [MoO₂(C₂HO₄)(C₂H₂O₄)(C₂O₄)]⁻ + H₂O.", "ωB97M-V": -2.5, "PBE0-D3(BJ)": -2.8, "r²SCAN-D4": -2.5, "LC-ωPBE-D3(BJ)": -2.6}, {"member": "q = −2", "note": "[MoO₂(C₂O₄)₂]²⁻ + C₂H₂O₄ ⇌ [MoO₂(C₂HO₄)₂(C₂O₄)]²⁻.", "ωB97M-V": -4.3, "PBE0-D3(BJ)": -4.6, "r²SCAN-D4": -4.3, "LC-ωPBE-D3(BJ)": -4.7}], "agreement": {"margin": 0.5, "all methods": {"on_each_member's_sign": {"agree": 3, "disagree": 0}, "on_each_pair's_order": {"agree": 2, "disagree": 0, "too_close_to_tell": 1}}, "PBE0-D3(BJ) against ωB97M-V": {"on_each_member's_sign": {"agree": 3, "disagree": 0}, "on_each_pair's_order": {"agree": 3, "disagree": 0}, "mean_difference": -0.3, "mean_absolute_difference_as_percent_of_the_mean_size": 8.7, "mean_absolute_difference_in_changes_between_members_as_percent_of_their_mean_size": 0.0}, "r²SCAN-D4 against ωB97M-V": {"on_each_member's_sign": {"agree": 3, "disagree": 0}, "on_each_pair's_order": {"agree": 2, "disagree": 0, "too_close_to_tell": 1}, "mean_difference": -0.133, "mean_absolute_difference_as_percent_of_the_mean_size": 3.8, "mean_absolute_difference_in_changes_between_members_as_percent_of_their_mean_size": 22.2}, "LC-ωPBE-D3(BJ) against ωB97M-V": {"on_each_member's_sign": {"agree": 3, "disagree": 0}, "on_each_pair's_order": {"agree": 3, "disagree": 0}, "mean_difference": -0.233, "mean_absolute_difference_as_percent_of_the_mean_size": 6.7, "mean_absolute_difference_in_changes_between_members_as_percent_of_their_mean_size": 16.7}}}, {"quantity": "the product's shortest bond from the centre to that ligand, in Å", "methods_and_checks": ["B3LYP-D4 in C-PCM water, with no outer waters. Each species' form was chosen by ωB97M-V, allowing for outer waters, and so needn't be its lowest without them, or in another method."], "members": [{"member": "q = 0", "note": "In [MoO₂(C₂HO₄)₂(C₂H₂O₄)].", "B3LYP-D4": 1.962}, {"member": "q = −1", "note": "In [MoO₂(C₂HO₄)(C₂H₂O₄)(C₂O₄)]⁻.", "B3LYP-D4": 1.993}, {"member": "q = −2", "note": "In [MoO₂(C₂HO₄)₂(C₂O₄)]²⁻.", "B3LYP-D4": 1.997}]}]}